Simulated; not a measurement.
{"material": "amorphous Sb₁₉Ga₁₅Se₃₇Te₂₉", "family": "chalcogenide glasses", "design": {"Ge": 0, "As": 0, "Sb": 19, "Si": 0, "Ga": 15, "chalcogens": {"Se": 56, "Te": 44}}, "nominal_atomic_percent": {"Sb": 19, "Ga": 15, "Se": 36.96, "Te": 29.04}, "method": "One small cell of this glass, which a learned potential quenched from the melt. r²SCAN-D3 in the DFT code relaxed the atoms without spin, in a cell whose volume the potential had set, and HSE06 was run on the result. A gap lies between a cell's highest filled and lowest empty levels at Γ. The gap without tail states leaves about four orbitals per hundred atoms out of each band. The formation energy is from the elements' crystals, with no correction. The quench is many orders of magnitude faster than any real melt's, and the glass has no hydrogen or pores, so a deposited film may be denser or lighter. This composition may crystallise or unmix when it is really melted. In tests r²SCAN-D3 lowered the potential's resting cells by 20 to 75 meV/atom, so the potential's structures are approximate. No glass with Sb and without Ge was compared with measurements. In such selenides this potential has given Sb four Se at 2.72 Å, where measured Ge–Ga–Sb–Se glasses have three at 2.58 Å, so this network may be its artefact.", "check_against_measurements": "None of these values has been checked against measurements.", "atoms_in_the_cell": {"Ga": 13, "Sb": 15, "Se": 30, "Te": 23}, "shows_crystalline_order": false, "formation_energy_ev_per_atom": -0.243, "relaxation": {"converged": true, "steps": 31, "energy_change_ev": -1.762, "largest_force_left_ev_per_angstrom": 0.038}, "structure_from_the_learned_potential": {"cubic_cell_side_angstrom": 13.608, "positions_angstrom": {"Ga": [[10.227, 5.291, 12.741], [5.874, 4.164, 7.772], [4.766, 7.738, 12.633], [2.349, 2.744, 0.363], [0.236, 11.098, 5.69], [11.987, 2.983, 3.644], [5.511, 7.099, 2.591], [3.548, 11.442, 13.316], [11.519, 8.88, 4.192], [4.172, 4.412, 10.924], [12.938, 2.622, 0.133], [6.252, 7.877, 8.821], [6.151, 11.354, 6.627]], "Sb": [[5.626, 1.163, 0.498], [5.809, 11.224, 10.66], [4.681, 0.88, 6.853], [11.643, 9.748, 12.337], [7.323, 13.551, 3.693], [12.517, 3.827, 6.982], [9.761, 5.686, 9.04], [4.415, 4.266, 4.227], [1.26, 13.239, 2.098], [3.476, 9.884, 9.468], [10.522, 0.51, 7.342], [0.212, 5.768, 12.343], [8.521, 0.126, 11.077], [9.782, 11.229, 1.622], [7.714, 8.651, 4.788]], "Se": [[4.121, 13.368, 12.03], [3.068, 1.541, 2.315], [9.492, 8.779, 2.732], [11.896, 3.783, 11.798], [0.692, 4.392, 1.168], [6.642, 2.246, 2.731], [5.74, 3.044, 9.826], [7.628, 9.445, 9.913], [7.481, 6.058, 7.687], [5.74, 9.376, 3.306], [11.572, 11.064, 5.033], [9.147, 10.228, 12.933], [0.989, 1.333, 12.602], [4.527, 6.87, 10.363], [0.187, 11.07, 8.145], [3.323, 6.153, 2.774], [8.599, 6.185, 11.273], [11.991, 1.344, 1.93], [10.715, 0.221, 12.519], [8.343, 11.017, 5.783], [5.594, 10.012, 13.062], [6.769, 12.515, 1.402], [4.991, 12.756, 4.845], [4.967, 9.251, 7.146], [10.435, 2.77, 5.563], [3.128, 11.439, 2.039], [4.36, 3.833, 13.274], [6.606, 2.479, 6.19], [7.67, 2.057, 12.71], [6.337, 13.08, 8.327]], "Te": [[6.671, 6.607, 0.325], [12.811, 7.342, 10.008], [10.313, 8.359, 8.088], [3.828, 5.387, 6.733], [13.128, 1.292, 8.082], [10.248, 11.698, 9.196], [12.559, 10.916, 1.158], [10.773, 5.23, 2.925], [2.323, 7.847, 0.054], [1.71, 3.857, 10.138], [1.103, 13.437, 4.897], [0.624, 3.656, 4.773], [0.152, 7.97, 3.169], [1.796, 9.116, 5.0], [6.967, 5.497, 4.057], [9.148, 3.94, 1.091], [1.616, 10.044, 12.053], [11.728, 7.181, 0.272], [9.316, 2.14, 9.275], [12.254, 12.611, 10.897], [1.114, 6.025, 8.487], [2.351, 12.314, 8.6], [11.105, 6.907, 5.876]]}}, "structure_relaxed_by_dft": {"cubic_cell_side_angstrom": 13.608, "positions_angstrom": {"Ga": [[10.148, 5.437, 13.184], [6.033, 4.062, 7.691], [4.765, 7.469, 12.569], [2.13, 2.704, 0.198], [0.486, 11.136, 5.778], [11.954, 3.137, 3.785], [5.501, 7.15, 2.652], [3.483, 11.301, 13.309], [11.624, 9.055, 4.298], [3.857, 4.25, 10.522], [12.638, 2.545, 0.252], [6.344, 7.756, 8.715], [6.327, 11.232, 6.64]], "Sb": [[5.758, 1.241, 0.357], [5.693, 11.096, 10.716], [4.901, 0.871, 6.973], [11.759, 9.89, 12.151], [7.316, 13.567, 3.514], [12.662, 3.448, 7.011], [9.736, 5.578, 9.432], [4.356, 4.176, 4.166], [1.243, 13.42, 2.309], [3.35, 9.754, 9.426], [10.144, 0.318, 7.231], [0.126, 5.604, 12.255], [8.335, 0.456, 11.198], [9.935, 11.51, 1.345], [7.918, 8.758, 4.571]], "Se": [[4.206, 13.068, 11.826], [2.972, 1.747, 2.24], [9.759, 9.025, 2.662], [11.543, 3.777, 12.033], [0.521, 4.375, 1.046], [6.532, 2.244, 2.686], [5.524, 2.823, 9.609], [7.84, 9.24, 9.71], [7.678, 5.888, 7.784], [5.841, 9.444, 3.199], [11.942, 11.331, 4.814], [9.244, 10.222, 12.826], [0.658, 1.092, 12.819], [4.518, 6.795, 10.21], [0.07, 11.23, 8.194], [3.324, 6.121, 2.81], [8.519, 6.208, 11.627], [11.416, 1.624, 2.08], [10.495, 0.175, 12.67], [8.521, 10.967, 5.789], [5.451, 9.792, 13.054], [6.753, 12.496, 1.234], [5.119, 12.684, 4.934], [5.12, 9.165, 7.057], [10.427, 3.035, 5.673], [2.925, 11.457, 1.992], [3.963, 3.86, 12.877], [6.788, 2.403, 6.118], [7.83, 2.395, 12.837], [6.392, 12.893, 8.401]], "Te": [[6.438, 6.176, 0.426], [13.15, 7.667, 9.586], [10.394, 8.304, 8.786], [4.233, 5.651, 6.608], [12.948, 0.669, 7.693], [10.001, 11.843, 9.208], [12.682, 11.026, 0.939], [11.395, 5.741, 3.264], [2.275, 7.599, 13.519], [1.48, 3.958, 9.43], [1.674, 13.428, 5.223], [0.742, 3.319, 4.78], [0.228, 7.967, 3.332], [1.74, 8.836, 5.437], [6.906, 5.484, 4.195], [9.124, 4.666, 1.958], [1.688, 9.845, 11.94], [11.993, 7.292, 0.12], [9.439, 2.165, 9.248], [12.009, 12.736, 10.887], [1.23, 6.307, 7.86], [2.167, 12.32, 9.259], [10.828, 7.049, 5.898]]}}, "run_times": ["a learned potential's quench at 0.5 K/ps in LAMMPS, 4 melts to a run, 4 runs (399 to 400 atoms): 4,772 to 7,339 s each on 4 vCPUs (AMD EPYC).", "a learned potential's quench of 6 small cells in LAMMPS (82 atoms): 211 s on 4 vCPUs (Intel Xeon).", "r²SCAN-D3 relaxation, 6 runs (78 to 82 atoms): 267 to 530 s each on 16 vCPUs (AMD EPYC, Intel Xeon).", "r²SCAN-D3 single point, 6 runs (78 to 82 atoms): 10 to 25 s each on 16 vCPUs (AMD EPYC, Intel Xeon).", "HSE06 single point, 6 runs (78 to 82 atoms): 27 to 54 s each on 16 vCPUs (AMD EPYC, Intel Xeon)."]}